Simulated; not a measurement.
{"formula": "HgScBr3", "space_group": "R-3", "property": "spin–orbit splittings at the band edges", "method": {"name": "r²SCAN with spin–orbit coupling", "program": "dft", "known_error": "In our tests on 11 semiconductors with no atom heavier than tellurium, r²SCAN's split-off energies were typically 5% under the measured ones (in Carrier and Wei, arXiv:cond-mat/0403409), while its gaps are usually too narrow, and its spin splittings have had only one test against measurement (Sakano et al., arXiv:1205.3005)."}, "notes": ["The bands, and so the gap, were made self-consistent with spin–orbit coupling, with no atom moved.", "The crystal has an inversion, which with time reversal keeps every level twofold, so no band's spins are split.", "Coordinates of k are in the reciprocal axes of the conventional cell.", "The remaining notes are on the crystal's structure and ground state.", "The gap of a halide in r²SCAN+rVV10 is typically 25 to 35% too narrow, by our tests."], "caution": "The crystal's structure or ground state is in some doubt; see the notes after the results.", "structure": {"cell": {"a": 6.61, "c": 27.332}, "sites": [["Hg", "6c", 0, 0, 0.1637], ["Sc", "6c", 0, 0, 0.3332], ["Br", "18f", 0.0007, 0.3503, 0.0562]], "relaxed_in": "r²SCAN+rVV10", "starting_structure": "a calculated one from the Alexandria database"}, "values": {"r²SCAN_gap_without_the_coupling_eV": 1.43, "r²SCAN_gap_with_the_coupling_eV": 1.44, "valence_top_at": "Γ", "conduction_bottom_at": "near k = (0.08, 0.46, 0)", "valence_spin_splitting_meV": 0, "valence_spin_splitting_coefficient_α_eV_Å": 0, "conduction_spin_splitting_meV": 0, "conduction_spin_splitting_coefficient_α_eV_Å": 0}, "ground_state": {"method": "r²SCAN+rVV10", "program": "dft", "energy_above_hull_meV_per_atom": 94, "magnetic_order": "none"}, "notes_on_the_results": {"notes": ["Without the coupling, neither edge is a threefold level that lies clear of the other bands, so no split-off energy is given.", "The remaining notes are on the crystal's structure and ground state.", "The crystal's strongest bonds, judged by their lengths, formed layers before its relaxation, and now form a three-dimensional network."]}, "run_times": {"this_property": ["r²SCAN single point, 2 runs (10 atoms): 7 s (32 k-points) and 22 s (196 k-points) on 4 vCPUs (Intel Xeon).", "r²SCAN single point with band energies, 2 runs (10 atoms, 32 k-points): 19 s (bands at 25 k-points) and 22 s (bands at 51 k-points) on 4 vCPUs (Intel Xeon).", "r²SCAN+SOC single point with band energies (10 atoms, 32 k-points, with a search for the band edges over many further k-points): 4 s on 16 vCPUs (AMD EPYC).", "Together these used 5.7 vCPU-minutes."]}}